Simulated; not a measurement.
{"material": "amorphous SiO₂/largely crystalline HfO₂ with an oxide layer of 75% Po and 25% Ga", "family": "dipole layers between amorphous silica and largely crystalline hafnia", "design": {"dopant": "Po", "codopant": "Ga", "share": 25}, "added_cations_1e14_per_cm2": {"Ga": 1.81, "Po": 5.44}, "method": "Learned potentials made this structure. NEP89 quenched the two films, and PET-MAD relaxed them, and then, with every mass set to 25 u, melted the middle of the stack at 5000 K, held it at 3200 K for 4.5 ps, cooled it to 1400 K in 9 ps and then to 100 K, and relaxed it. r²SCAN at 500 eV (PAW, Γ point, dipole correction) then relaxed it for up to 12 steps, towards 0.12 eV/Å. Atoms tagged 0 stayed where the potentials put them, and those tagged 2 moved as one body. The undoped stacks' and crystalline oxides' values were calculated beforehand in the DFT code, with the same PAW files. A threshold shift is the vacuum step of a blank, which is the same stack with a layer of HfO₂, less this stack's.", "check_against_measurements": "This method missed its check: for six elements, differences between mean shifts were 0.32 V off, where 0.25 was allowed and predicting no change gives 0.44. That supports a large change's direction, and not its size. The other quantities are unchecked. No measured shift was compared for Ga. No measured shift was compared for Po.", "limits": "There is no silicon channel, gate metal or fixed charge, and the layer was put at the interface by hand. The potentials have no explicit long-range electrostatics. PET-MAD's energies favour large dipoles more than r²SCAN's do, so it probably exaggerates differences between layers. The slab's free faces can set its gap. The melt's height is fixed by an assumed volume for each oxide, which the added thickness mostly repeats.", "note": "This is one small glass. Its step scatters from glass to glass by 0.6 to 1.2 V, depending on the layer, so only the mean of many is a prediction. A state's shares are as the DFT code divides it among the atoms, and another division would give other shares.", "zero_of_the_shifts": "The blank only adds HfO₂ to HfO₂, which should shift nothing, yet its vacuum step lies 0.26 ± 0.05 V from that of the stack with no layer, for an unknown cause. So the zero of these shifts is unsure by about that much, and those from the blank were mostly more negative than the measured ones.", "threshold_shift_of_all_cells_V": {"mean": -0.705, "standard_error": 0.066, "cells": 123, "mean_from_the_stack_with_no_layer": -0.446}, "left_out_of_the_mean_because": "the gap was under 0.2 eV", "r2SCAN": {"vacuum_step_hafnia_less_silica_eV": 0.28, "slab_gap_eV": 0.01, "highest_filled_state_shares": {"Si": 0.01, "O": 0.41, "Hf": 0.03, "Ga": 0.01, "Po": 0.55}, "lowest_empty_state_shares": {"Si": 0.01, "O": 0.44, "Hf": 0.02, "Ga": 0.01, "Po": 0.51}, "threshold_shift_V": -2.133, "largest_force_left_eV_per_angstrom": 0.457, "dopants": {"Ga": {"effective_coordination_number": 4.31, "oxygen_bond_angstrom": 1.891, "share_of_its_oxygens_on_Si": 0.44, "share_of_its_oxygens_on_Hf": 0.56}, "Po": {"effective_coordination_number": 3.26, "oxygen_bond_angstrom": 2.081, "share_of_its_oxygens_on_Si": 0.45, "share_of_its_oxygens_on_Hf": 0.45}}, "Si_O_Si_bridges": 41, "oxygens_on_one_Si": 15, "O_O_bonds": 1}, "structure_from_the_learned_potentials": {"cell_angstrom": [10.5, 10.5, 29.0], "elements": "Si Si Si O O O O O Si O O O O O O O O O Si O Si O O O Si O O O O O Si O Si O O Si Si O Si Si Si O O O Si O O O Si O O Si O Si Si O O O O O O O O Si O O O Si Si O Si Si Hf O O Hf Hf O Hf O O O O O O Hf O Hf O Hf Hf O O Hf Hf O O O O Hf O O Hf O O O O Hf Hf Hf O Hf O O O O O Hf O O O O O Hf O Hf Hf O Hf O O O Hf O Hf O O O O O Hf O O O O Ga O O O O O O Po Po Po O Po O Ga Po O O O O O O Po", "tags": "10100011001001011011010010101011010110001111011001101101000110010101100012212221222112122222121212221112112111221111212111212122111122222121112111111111111111111111111", "positions_angstrom": [[3.16, 8.626, 12.476], [5.356, 6.507, 5.667], [5.9, 3.362, 9.41], [4.18, 5.397, 5.506], [1.628, 4.806, 5.435], [1.114, 8.47, 7.601], [5.205, 4.757, 8.924], [3.05, 4.901, 12.842], [8.049, 5.33, 5.879], [6.78, 2.412, 8.332], [7.969, 8.953, 13.786], [6.089, 2.103, 5.815], [2.906, 4.525, 7.731], [7.769, 1.858, 13.019], [0.042, 10.028, 5.803], [0.826, 3.287, 9.531], [2.37, 7.288, 11.988], [6.75, 5.894, 5.074], [3.648, 5.426, 8.828], [4.645, 8.626, 11.832], [1.043, 8.726, 6.009], [5.603, 7.998, 9.518], [2.514, 9.02, 5.45], [9.442, 9.755, 8.135], [0.981, 1.712, 9.215], [4.476, 9.098, 7.354], [2.27, 9.924, 11.998], [7.927, 3.803, 6.388], [4.807, 10.437, 10.016], [8.487, 1.21, 6.584], [10.369, 4.246, 10.446], [2.481, 1.145, 9.341], [0.017, 8.71, 8.759], [6.911, 3.464, 10.679], [3.513, 2.834, 5.794], [4.082, 1.151, 9.279], [3.959, 8.424, 15.586], [0.571, 7.324, 5.349], [4.574, 1.642, 6.167], [4.758, 7.742, 8.187], [8.487, 2.2, 14.49], [2.238, 2.319, 13.64], [4.638, 2.496, 10.009], [0.3, 0.967, 10.534], [0.358, 5.767, 5.788], [10.134, 9.862, 12.497], [0.724, 9.026, 10.155], [5.62, 6.753, 7.25], [9.351, 6.058, 8.314], [3.09, 5.297, 10.312], [9.249, 4.933, 9.478], [4.083, 9.208, 5.773], [7.107, 9.499, 11.11], [5.766, 3.224, 15.194], [9.804, 0.37, 7.007], [9.605, 7.422, 9.109], [4.896, 7.964, 5.048], [0.142, 5.61, 7.409], [4.504, 1.344, 7.771], [1.008, 1.017, 18.325], [0.739, 5.302, 11.313], [0.369, 1.413, 7.711], [4.37, 0.25, 5.349], [2.284, 5.715, 11.657], [9.456, 5.36, 5.052], [1.63, 4.505, 15.51], [3.315, 7.041, 8.354], [0.763, 10.089, 11.38], [5.61, 9.169, 10.651], [8.207, 6.273, 7.2], [3.06, 4.377, 6.107], [7.349, 2.369, 6.796], [3.211, 5.366, 16.554], [9.786, 5.17, 23.896], [6.29, 7.977, 23.951], [7.995, 10.454, 19.839], [1.04, 9.128, 23.52], [9.788, 10.42, 23.897], [8.037, 3.878, 23.525], [0.478, 5.959, 17.714], [1.038, 7.658, 22.13], [1.037, 5.134, 21.938], [2.787, 5.171, 23.891], [2.753, 4.568, 18.304], [9.478, 9.224, 19.508], [2.788, 1.295, 22.421], [4.496, 0.929, 18.3], [8.04, 9.127, 23.524], [6.285, 2.728, 23.952], [6.287, 1.291, 22.426], [1.038, 3.878, 23.519], [8.036, 2.407, 22.138], [1.197, 3.204, 19.652], [2.789, 6.544, 22.421], [10.097, 7.774, 18.213], [4.546, 10.384, 21.939], [6.131, 1.028, 20.301], [2.789, 7.981, 23.947], [4.544, 5.135, 21.94], [4.538, 3.878, 23.522], [7.315, 6.372, 12.479], [8.661, 0.783, 15.202], [1.04, 5.2, 19.644], [8.039, 7.657, 22.135], [9.448, 4.178, 19.37], [8.012, 6.794, 18.087], [8.037, 5.131, 21.941], [2.734, 2.335, 18.688], [9.704, 9.606, 14.828], [1.155, 2.128, 15.324], [4.541, 7.659, 22.133], [9.786, 1.292, 22.424], [2.801, 6.146, 20.291], [5.713, 3.997, 13.55], [1.346, 8.561, 18.886], [7.199, 5.897, 15.47], [8.037, 10.382, 21.942], [8.016, 5.57, 19.732], [6.288, 5.168, 23.898], [4.439, 3.22, 19.512], [6.738, 4.219, 18.947], [9.799, 1.093, 20.345], [1.036, 10.384, 21.937], [4.565, 5.259, 19.673], [9.791, 7.98, 23.947], [0.906, 10.21, 19.813], [4.542, 9.128, 23.522], [1.036, 2.407, 22.13], [9.947, 2.407, 18.678], [8.034, 1.515, 18.506], [10.457, 3.017, 16.864], [9.903, 6.514, 20.195], [6.29, 6.542, 22.425], [4.539, 2.409, 22.132], [9.787, 6.543, 22.423], [6.289, 10.418, 23.9], [2.79, 10.421, 23.89], [4.837, 1.954, 14.511], [2.786, 2.73, 23.945], [6.202, 6.348, 20.354], [6.14, 2.39, 18.643], [7.413, 3.176, 15.202], [9.788, 2.73, 23.949], [4.931, 6.118, 17.863], [6.509, 9.277, 19.14], [6.47, 6.749, 16.993], [3.917, 9.849, 16.292], [2.992, 7.272, 16.181], [2.794, 2.158, 16.626], [4.773, 4.477, 15.703], [3.475, 8.608, 14.04], [9.565, 3.334, 11.516], [5.918, 6.186, 13.943], [8.217, 1.882, 11.104], [8.583, 8.034, 12.174], [9.836, 7.463, 14.002], [4.632, 9.923, 19.721], [0.364, 6.448, 14.256], [4.27, 1.09, 16.23], [3.904, 2.967, 12.784], [9.909, 3.018, 14.384], [2.76, 0.835, 20.249], [0.824, 0.262, 15.045], [5.67, 2.327, 16.685], [5.51, 7.844, 15.695], [9.734, 8.669, 16.549], [10.179, 5.056, 15.751]]}, "structure_after_r2SCAN": {"cell_angstrom": [10.5, 10.5, 29.0], "elements": "Si Si Si O O O O O Si O O O O O O O O O Si O Si O O O Si O O O O O Si O Si O O Si Si O Si Si Si O O O Si O O O Si O O Si O Si Si O O O O O O O O Si O O O Si Si O Si Si Hf O O Hf Hf O Hf O O O O O O Hf O Hf O Hf Hf O O Hf Hf O O O O Hf O O Hf O O O O Hf Hf Hf O Hf O O O O O Hf O O O O O Hf O Hf Hf O Hf O O O Hf O Hf O O O O O Hf O O O O Ga O O O O O O Po Po Po O Po O Ga Po O O O O O O Po", "tags": "10100011001001011011010010101011010110001111011001101101000110010101100012212221222112122222121212221112112111221111212111212122111122222121112111111111111111111111111", "positions_angstrom": [[2.795, 8.733, 12.514], [5.356, 6.507, 5.667], [5.91, 3.351, 9.446], [4.18, 5.397, 5.506], [1.628, 4.806, 5.435], [1.114, 8.47, 7.601], [5.142, 4.743, 9.004], [2.434, 5.118, 12.868], [8.049, 5.33, 5.879], [6.78, 2.412, 8.332], [7.545, 9.559, 13.912], [6.089, 2.103, 5.815], [2.906, 4.525, 7.731], [7.278, 2.223, 13.234], [0.042, 10.028, 5.803], [0.634, 3.396, 9.476], [2.031, 7.467, 11.827], [6.75, 5.894, 5.074], [3.597, 5.428, 8.874], [4.295, 8.72, 11.89], [1.043, 8.726, 6.009], [5.482, 8.016, 9.589], [2.514, 9.02, 5.45], [9.442, 9.755, 8.135], [0.907, 1.833, 9.199], [4.476, 9.098, 7.354], [1.916, 10.078, 12.143], [7.927, 3.803, 6.388], [4.476, 10.367, 9.962], [8.487, 1.21, 6.584], [10.146, 4.291, 10.411], [2.431, 1.392, 9.318], [0.017, 8.71, 8.759], [6.942, 3.483, 10.687], [3.513, 2.834, 5.794], [4.01, 1.219, 9.278], [3.254, 8.617, 15.719], [0.571, 7.324, 5.349], [4.574, 1.642, 6.167], [4.758, 7.742, 8.187], [7.791, 2.579, 14.782], [1.276, 2.59, 13.91], [4.715, 2.437, 10.065], [0.183, 1.099, 10.461], [0.358, 5.767, 5.788], [9.675, 10.115, 12.242], [0.687, 9.154, 10.123], [5.62, 6.753, 7.25], [9.351, 6.058, 8.314], [2.945, 5.365, 10.331], [9.019, 4.901, 9.397], [4.083, 9.208, 5.773], [6.744, 9.634, 11.252], [4.952, 3.45, 15.415], [9.804, 0.37, 7.007], [9.652, 7.401, 9.12], [4.896, 7.964, 5.048], [0.142, 5.61, 7.409], [4.504, 1.344, 7.771], [-0.045, 1.254, 18.501], [0.455, 5.512, 11.08], [0.369, 1.413, 7.711], [4.37, 0.25, 5.349], [1.966, 5.886, 11.545], [9.456, 5.36, 5.052], [0.819, 4.797, 15.801], [3.315, 7.041, 8.354], [0.49, 10.223, 11.338], [5.3, 9.199, 10.718], [8.207, 6.273, 7.2], [3.06, 4.377, 6.107], [7.349, 2.369, 6.796], [2.434, 5.644, 16.803], [8.778, 5.406, 24.162], [5.282, 8.213, 24.217], [6.968, 10.747, 20.093], [0.032, 9.364, 23.786], [8.78, 10.656, 24.163], [7.029, 4.113, 23.791], [-0.46, 6.249, 18.016], [0.03, 7.894, 22.396], [0.028, 5.37, 22.204], [1.779, 5.406, 24.157], [1.834, 4.834, 18.524], [8.487, 9.472, 19.887], [1.78, 1.53, 22.687], [3.551, 1.068, 18.5], [7.032, 9.363, 23.79], [5.277, 2.963, 24.218], [5.279, 1.527, 22.693], [0.03, 4.114, 23.786], [7.028, 2.642, 22.404], [0.222, 3.444, 19.867], [1.781, 6.78, 22.688], [9.113, 8.029, 18.644], [3.538, 10.619, 22.205], [5.377, 1.442, 20.606], [1.781, 8.216, 24.213], [3.535, 5.37, 22.206], [3.53, 4.114, 23.788], [6.8, 6.752, 12.926], [8.246, 1.23, 15.526], [0.087, 5.418, 19.908], [7.031, 7.893, 22.402], [8.46, 4.428, 19.586], [7.084, 7.022, 18.422], [7.029, 5.367, 22.207], [1.75, 2.518, 18.942], [9.054, 9.884, 15.309], [0.246, 2.333, 15.615], [3.533, 7.894, 22.399], [8.778, 1.528, 22.69], [1.82, 6.367, 20.547], [5.238, 4.219, 13.815], [0.375, 8.834, 19.225], [6.461, 6.077, 15.826], [7.029, 10.618, 22.208], [7.019, 5.788, 20.053], [5.279, 5.404, 24.165], [3.42, 3.406, 19.771], [5.731, 4.42, 19.355], [8.786, 1.393, 20.581], [0.028, 10.619, 22.204], [3.59, 5.443, 19.951], [8.783, 8.216, 24.214], [-0.09, 10.52, 20.093], [3.534, 9.364, 23.788], [0.028, 2.643, 22.396], [8.931, 2.655, 18.888], [7.081, 1.722, 18.628], [9.578, 3.352, 17.116], [8.925, 6.742, 20.474], [5.281, 6.778, 22.691], [3.531, 2.644, 22.398], [8.779, 6.779, 22.689], [5.28, 10.654, 24.166], [1.781, 10.656, 24.156], [4.107, 2.096, 14.78], [1.778, 2.966, 24.212], [5.19, 6.61, 20.608], [5.168, 2.598, 18.973], [6.605, 3.279, 15.6], [8.78, 2.966, 24.215], [4.06, 6.265, 18.098], [5.585, 9.553, 19.225], [5.615, 6.964, 17.288], [3.134, 10.123, 16.21], [2.217, 7.548, 16.365], [1.875, 2.355, 16.85], [3.902, 4.759, 15.77], [3.011, 8.54, 14.082], [9.482, 3.388, 11.582], [5.296, 6.276, 14.217], [8.067, 1.952, 11.469], [8.111, 8.333, 12.497], [9.287, 7.912, 14.364], [3.577, 9.791, 19.545], [-0.298, 6.848, 14.636], [3.43, 1.367, 16.459], [2.976, 3.072, 13.044], [9.131, 3.5, 14.619], [1.671, 1.104, 20.46], [0.232, 0.393, 15.336], [4.688, 2.731, 16.994], [4.776, 8.045, 15.978], [8.754, 8.994, 16.983], [9.438, 5.37, 16.091]]}, "run_times": ["melt and quench of 2 cells with the learned potential PET-MAD, 64 runs (167 atoms): 2,151 to 11,276 s each on 4 vCPUs (AMD EPYC, Intel Xeon).", "r²SCAN relaxation, 127 runs (167 atoms): 520 to 3,984 s each on 16 vCPUs (AMD EPYC, Intel Xeon).", "HSE06 single point, 4 runs (167 atoms): 663 to 1,108 s each on 16 vCPUs (AMD EPYC, Intel Xeon)."]}